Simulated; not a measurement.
{"material": "amorphous Ge₃₈In₁₀Se₅₂", "family": "infrared chalcogenide glasses", "design": {"base": "Se", "second": "Ge", "second_percent": 38, "third": "In", "third_percent": 10, "fourth": null, "fourth_percent": 0}, "nominal_atomic_percent": {"Ge": 38.0, "In": 10.0, "Se": 52.0}, "method": "One cell of this glass, which learned potentials quenched from the melt and DFT then relaxed. One cell's values scatter about the glass's. The melts were cooled under a load, which was chosen to bring six trial glasses near their measured densities. So fast a quench leaves more disorder than a real glass has, and the composition may really crystallise or unmix. VASP then calculated the cells in r²SCAN+rVV10 at one k-point, without spin. A cell counts as relaxed if no force is over 0.15 eV/Å. A learned potential proposes how the ions follow a strain or a field, and directions in which it slides are pinned. That can leave one cell's modulus a fifth too high. The moduli are Voigt's averages, an upper bound. Neighbours are counted within 0.4 Å of the sum of their covalent radii but not across four-membered rings, and their means are over the atoms. The mean bond length averages each kind of bond's median. The formation energy is from the elements' crystals and molecules, whose runs had their own cutoff and k-meshes, with no correction. The electrons' responses are plain r²SCAN's. The spectrum is of independent electrons on a finer mesh, with the empty bands raised by HSE06's shift. Tauc's line is fitted where α is 100,000 to 400,000 per cm. The index is at 1550 nm, from that spectrum alone. The index leaves out the defects' absorption, below the Tauc gap or under 0.25 eV in r²SCAN. A nearly gapless cell's index can be a fifth from the others'.", "check_against_measurements": {"summary": "Against measurements on chalcogenide films and glasses, this method's mean error, and its root-mean-square error in a change, were: density 3% low and 4% (32 cases, and 1 with no value); Young's modulus 14% low and 20% (32 cases); index 7% high and 11% (18 cases); dielectric constant κ 4% high and 24% (8 cases, and 2 with no value); Tauc gap 22% low and 29% (27 cases). Over amorphous materials of all sorts, they were 1% high and 2% for 50 bond lengths, and 1% high and 13% for 53 coordination numbers. Between like materials the Tauc gap did no better than predicting no change. There were too few cases to judge dielectric constant κ. No formation energy or thermal conductivity was compared.", "properties": {"density": {"bar": "met", "least_change_taken_as_resolved": "10%"}, "Young's modulus": {"bar": "missed, with an error in a change of 20%, against a bar of 13% and 44% for predicting no change", "least_change_taken_as_resolved": "22%"}, "refractive index": {"bar": "missed, with an error in a change of 11%, against a bar of 3.5% and 22% for predicting no change", "least_change_taken_as_resolved": "13%"}, "mean bond length": {"bar": "missed, with an error in a change of 2.7% among films, against a bar of 2% and 22% for predicting no change", "least_change_taken_as_resolved": "4%"}, "mean coordination number": {"bar": "missed, with an error in a change of 13% (15% among films), against a bar of 10% and 69% for predicting no change", "least_change_taken_as_resolved": "17%"}}, "failed": {"Tauc gap, between like materials": "an error in a change of 29%, against a bar of 9% and 24% for predicting no change"}}, "atoms_in_the_cell": {"Ge": 38, "In": 10, "Se": 52}, "density_g_per_cm3": 5.029, "youngs_modulus_gpa": 32.115, "mean_coordination": 3.08, "mean_bond_length_angstrom": 2.553, "formation_energy_ev_per_atom": -0.232, "bulk_modulus_gpa": 26.094, "shear_modulus_gpa": 12.401, "failures": [], "structure_from_the_learned_potential": {"cubic_cell_side_angstrom": 13.838, "positions_angstrom": {"Ge": [[12.556, 0.956, 12.197], [0.358, 3.085, 0.258], [13.051, 4.76, 8.377], [6.054, 9.826, 4.826], [9.167, 5.735, 0.542], [6.725, 9.896, 0.741], [7.158, 12.992, 4.162], [11.019, 2.714, 13.713], [12.719, 13.706, 6.574], [0.261, 12.683, 12.006], [10.392, 11.637, 3.109], [3.394, 9.27, 3.369], [3.92, 0.11, 12.862], [4.674, 12.82, 3.478], [4.384, 3.753, 7.636], [1.376, 12.044, 2.19], [11.585, 1.595, 8.084], [6.878, 4.003, 7.61], [10.332, 10.126, 12.866], [3.572, 5.584, 2.26], [13.503, 11.072, 8.086], [5.429, 1.679, 10.155], [2.204, 2.947, 10.333], [6.632, 6.082, 0.428], [3.929, 8.001, 12.792], [5.917, 12.587, 7.176], [5.959, 8.245, 6.85], [4.508, 5.551, 4.59], [7.544, 6.397, 7.576], [13.311, 7.019, 7.071], [9.386, 6.939, 5.971], [3.506, 1.364, 2.781], [9.68, 0.297, 0.437], [6.362, 12.992, 12.92], [13.208, 0.405, 4.172], [9.692, 7.079, 2.674], [6.606, 3.021, 2.932], [2.994, 7.793, 1.279]], "In": [[9.954, 3.053, 4.269], [8.81, 1.504, 10.905], [8.425, 2.172, 6.46], [13.548, 8.219, 2.777], [0.252, 8.827, 12.276], [7.121, 8.67, 10.987], [2.951, 10.466, 9.318], [0.638, 3.996, 4.825], [12.672, 4.822, 11.104], [10.468, 8.402, 9.677]], "Se": [[3.497, 3.521, 5.387], [4.183, 2.433, 12.024], [8.864, 3.52, 1.869], [5.519, 6.342, 12.083], [7.817, 11.396, 5.882], [4.054, 1.423, 8.272], [5.197, 4.186, 1.122], [10.918, 3.903, 7.624], [8.506, 8.451, 13.353], [2.368, 8.054, 10.978], [11.242, 8.749, 1.883], [11.164, 8.277, 7.079], [6.527, 13.433, 10.442], [2.507, 12.961, 11.14], [11.948, 7.408, 11.595], [1.804, 3.939, 2.364], [9.416, 0.579, 8.37], [9.192, 0.082, 3.359], [12.48, 12.944, 2.33], [3.274, 4.976, 9.305], [1.788, 0.271, 4.29], [11.566, 11.619, 6.78], [5.889, 7.804, 1.913], [6.984, 3.49, 10.06], [0.595, 3.146, 7.289], [5.621, 9.449, 8.873], [0.802, 8.936, 7.76], [1.05, 10.092, 3.933], [13.136, 1.635, 9.935], [12.536, 2.608, 3.521], [7.491, 1.295, 13.446], [10.792, 5.701, 4.456], [0.971, 12.955, 7.485], [9.157, 10.492, 10.477], [5.194, 10.014, 12.48], [2.331, 0.521, 0.735], [1.222, 4.502, 12.173], [0.171, 11.0, 13.753], [9.255, 11.662, 0.824], [13.08, 11.005, 10.469], [8.524, 6.61, 9.761], [6.815, 5.008, 4.511], [8.621, 8.485, 4.352], [3.922, 7.026, 6.37], [6.267, 0.835, 5.656], [4.193, 11.586, 5.574], [10.237, 3.745, 11.613], [0.704, 7.177, 0.615], [10.535, 13.496, 11.884], [3.995, 11.161, 1.837], [12.293, 4.661, 0.536], [0.462, 6.628, 4.862]]}}, "structure_relaxed_by_dft": {"cubic_cell_side_angstrom": 13.832, "positions_angstrom": {"Ge": [[12.548, 0.968, 12.194], [0.178, 2.964, 0.207], [13.165, 5.076, 7.996], [6.133, 9.738, 4.871], [9.118, 5.737, 0.607], [6.643, 9.881, 0.903], [7.326, 12.808, 4.249], [10.953, 2.844, 13.599], [12.767, 13.784, 6.508], [0.277, 12.675, 11.919], [10.653, 11.593, 3.112], [3.19, 9.268, 3.425], [3.936, 13.817, 12.834], [4.636, 12.768, 3.592], [4.399, 3.72, 7.649], [1.254, 12.016, 2.035], [11.657, 1.669, 8.029], [6.898, 4.001, 7.593], [10.285, 10.104, 13.059], [3.556, 5.549, 2.292], [13.569, 11.065, 7.948], [5.478, 1.602, 10.141], [2.225, 2.783, 10.338], [6.591, 6.07, 0.486], [3.882, 8.031, 12.776], [5.786, 12.474, 7.258], [5.933, 8.19, 6.894], [4.478, 5.576, 4.647], [7.542, 6.401, 7.641], [13.067, 7.299, 6.427], [9.391, 7.151, 6.145], [3.263, 1.545, 2.438], [9.771, 0.365, 0.578], [6.5, 13.009, 12.952], [13.22, 0.542, 4.107], [9.596, 7.068, 2.752], [6.66, 3.121, 3.143], [2.955, 7.782, 1.267]], "In": [[9.987, 3.175, 4.487], [8.901, 1.554, 10.881], [8.381, 2.074, 6.476], [13.552, 7.947, 2.677], [0.215, 8.827, 12.119], [7.063, 8.654, 11.09], [2.955, 10.516, 9.091], [0.768, 3.937, 4.765], [12.799, 4.748, 10.66], [10.352, 8.403, 9.893]], "Se": [[3.627, 3.437, 5.351], [4.227, 2.317, 12.023], [8.892, 3.519, 2.043], [5.448, 6.317, 12.139], [7.749, 11.248, 6.158], [4.091, 1.384, 8.254], [5.25, 4.126, 1.224], [10.95, 3.939, 7.614], [8.449, 8.393, 13.51], [2.409, 8.138, 10.882], [11.245, 8.52, 1.779], [10.783, 8.663, 7.358], [6.573, 13.345, 10.466], [2.561, 12.814, 11.071], [11.942, 7.287, 11.636], [1.837, 3.757, 2.246], [9.514, 0.582, 8.398], [9.518, 13.76, 3.927], [12.539, 13.141, 2.199], [3.233, 4.867, 9.34], [1.81, 0.42, 4.185], [11.599, 11.703, 6.727], [5.802, 7.76, 1.986], [6.994, 3.446, 10.051], [0.623, 3.159, 7.237], [5.592, 9.408, 8.911], [0.816, 8.967, 7.576], [0.808, 10.087, 3.734], [13.137, 1.656, 9.92], [12.475, 2.752, 3.533], [7.598, 1.381, 13.408], [10.799, 5.849, 4.586], [1.019, 13.013, 7.451], [9.045, 10.52, 10.727], [5.205, 10.031, 12.561], [2.123, 0.502, 0.477], [1.166, 4.314, 12.148], [0.077, 10.995, 13.673], [9.212, 11.681, 0.99], [13.089, 10.988, 10.362], [8.404, 6.578, 9.882], [6.826, 5.239, 4.56], [8.731, 8.66, 4.407], [3.872, 6.984, 6.467], [6.256, 0.679, 5.71], [4.102, 11.436, 5.617], [10.292, 3.823, 11.463], [0.743, 7.118, 0.423], [10.525, 13.482, 11.987], [3.904, 11.122, 1.868], [12.253, 4.708, 0.51], [0.96, 6.536, 4.544]]}}, "run_times": ["melt and quench on a learned NEP in LAMMPS, and an anneal on PET-MAD-S 1.6, 6 runs (100 atoms): 767 to 816 s each on 4 vCPUs (Intel Xeon).", "r²SCAN+rVV10 relaxation in VASP, 6 runs (100 atoms): 419 to 1,007 s each on 16 vCPUs (AMD EPYC, Intel Xeon).", "r²SCAN response to a field in VASP, 4 runs (100 atoms): 1,548 to 4,088 s each on 16 vCPUs (AMD EPYC).", "r²SCAN+rVV10 force constants in VASP, 4 runs (100 atoms): 353 to 699 s each on 16 vCPUs (AMD EPYC, Intel Xeon).", "r²SCAN+rVV10 elastic constants in VASP, 6 runs (100 atoms): 676 to 1,007 s each on 16 vCPUs (AMD EPYC, Intel Xeon).", "HSE06 levels in VASP, 4 runs (100 atoms): 145 to 187 s each on 16 vCPUs (AMD EPYC, Intel Xeon).", "r²SCAN optical spectrum in VASP, 4 runs (100 atoms): 354 to 634 s each on 16 vCPUs (AMD EPYC, Intel Xeon)."]}